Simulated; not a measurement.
{"formula": "K6CdO4", "space_group": "P6_3mc", "property": "dielectric response", "method": {"name": "r²SCAN perturbation theory, at 0 K", "program": "dft", "known_error": "In our tests against measurements, in r²SCAN, electronic permittivities of main-group and closed-shell compounds were typically 4% too high (65 crystals), and static ones under 20 were 4% off (85, mostly measured at room temperature)."}, "notes": ["The indices and the reflectance, at normal incidence, hold well below the gap and above the vibrations, and the polarisability is by Clausius and Mossotti's relation. A single permittivity is a mean over directions, and the single index and the reflectance follow from the mean electronic permittivity. The principal indices are listed lowest first, and the birefringence is their spread.", "Tensors have x along a and y in the plane of a and b, and a Born tensor is that of the atom at its site's listed position, with a row for each direction of the field. An element's sites are numbered in the structure's order.", "The listed frequencies are harmonic, at Γ and transverse, with each degenerate set given once. Stability away from Γ wasn't calculated.", "The static permittivity is for a cell that keeps its shape, so it leaves out any part from a piezoelectric strain.", "The remaining notes are on the crystal's structure and ground state.", "The gap of an oxide of Zn, Cd, In or tetravalent Sn in r²SCAN is often half the real one."], "values": {"static_permittivity": 9.22, "electronic_permittivity": 3.15, "ionic_permittivity": 6.08, "refractive_index": 1.77, "principal_refractive_indices": [1.772, 1.772, 1.778], "birefringence": 0.006, "reflectance_below_the_gap": 0.078, "electronic_polarisability_Å3_per_formula_unit": 21.4, "static_permittivity_tensor": [[9.47, 0, 0], [0, 9.47, 0], [0, 0, 8.74]], "electronic_permittivity_tensor": [[3.14, 0, 0], [0, 3.14, 0], [0, 0, 3.16]], "born_charges_e": [{"site": "K1", "mean": 1.09, "tensor": [[1.06, 0.08, -0.04], [0.08, 1.15, 0.02], [-0.08, 0.05, 1.04]]}, {"site": "K2", "mean": 1.05, "tensor": [[1.08, -0.16, -0.06], [-0.16, 0.9, 0.04], [-0.04, 0.02, 1.17]]}, {"site": "Cd", "mean": 1.77, "tensor": [[1.76, 0, 0], [0, 1.76, 0], [0, 0, 1.78]]}, {"site": "O1", "mean": -2.0, "tensor": [[-1.72, 0, 0], [0, -1.72, 0], [0, 0, -2.55]]}, {"site": "O2", "mean": -2.06, "tensor": [[-2.19, 0.13, -0.2], [0.13, -2.04, 0.11], [-0.14, 0.08, -1.95]]}], "infrared_active_frequencies_cm-1": [88, 100, 107, 118, 138, 149, 156, 169, 186, 188, 192, 215, 233, 250, 350, 388, 434], "permittivity_that_each_adds": [0.18, 0.04, 0.08, 0.05, 0.24, 0.01, 0.13, 0.58, 0.09, 1.56, 0.07, 1.14, 1.29, 0.02, 0.45, 0.15, 0.01], "other_optical_frequencies_cm-1": [78, 83, 86, 88, 92, 95, 107, 108, 116, 123, 156, 159, 160, 173, 190, 195, 198, 198, 208, 227, 267, 291, 339, 379, 446], "highest_polar_longitudinal_frequency_cm-1": 451}, "structure": {"cell": {"a": 8.659, "c": 6.617}, "sites": [["K", "6c", 0.1439, 0.8561, 0], ["K", "6c", 0.4634, 0.5366, 0.3311], ["Cd", "2b", "1/3", "2/3", 0.7214], ["O", "2b", "1/3", "2/3", 0.0544], ["O", "6c", 0.192, 0.808, 0.61]], "relaxed_in": "r²SCAN", "starting_structure": "a calculated one from the Materials Project"}, "ground_state": {"method": "r²SCAN", "program": "dft", "energy_above_hull_meV_per_atom": 0, "magnetic_order": "none"}, "notes_on_the_results": {"notes": ["Of the 6.08 that the ions add to the mean permittivity, 1.56 comes from the vibration at 188 cm⁻¹ (kinetic energy 83% O and 16% K), 1.29 from that at 233 cm⁻¹ (83% O and 11% K) and 1.14 from that at 215 cm⁻¹ (84% O and 14% K). The lowest vibration that adds 0.1 or more is at 88 cm⁻¹ (86% K and 14% Cd), and adds 0.18. The polar vibrations' mean frequency, weighted by what each adds and taken over inverse squares, is 185 cm⁻¹.", "The lowest optical vibration's kinetic energy is 99% K, and the highest one's 98% O."]}, "run_times": {"this_property": ["r²SCAN DFPT Γ-point phonons, permittivity and Born charges with their ground state (22 atoms, 4×4×4 k-mesh, further k-points of its own for the field's response): 1.9 min on 16 vCPUs (Intel Xeon)."]}}